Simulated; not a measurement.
{"formula": "ZrNiAl3", "space_group": "P2_1/m", "property": "Bader charges", "method": {"name": "r²SCAN, with Bader's analysis of the density", "program": "our DFT code", "known_error": "In our tests on over 100 crystals, our DFT code's and VASP's mean charges of an element differed by 0.01 e in the median, and by about 0.3 e at most, in perchlorates, where our DFT code's match a calculation with all the electrons."}, "notes": ["Sites are numbered by element in the order of the structure's list, and are given only where an element's atoms differ by 0.05 e or more.", "A Bader charge is not an oxidation state: in a salt it's usually smaller, and in an alloy it also counts how the atoms share the space.", "Our own script averages the atoms' charges, and gives any maximum of the density on a bond between two like atoms of a non-metal or metalloid to those atoms.", "Electrons between the atoms, as in an electride, count as an atom's unless the density has a maximum there."], "values": {"mean_charges_e": {"Zr": 1.21, "Ni": -3.71, "Al": 0.83}, "charges_of_unlike_sites_e": {"Al1": 1.03, "Al2": 1.33, "Al3": 0.14}, "mean_basin_volumes_Å3": {"Zr": 16.9, "Ni": 26.3, "Al": 12.0}}, "structure": {"cell": {"a": 6.456, "b": 3.928, "c": 6.435, "beta": 104.36}, "sites": [["Zr", "2e", 0.1726, 0.25, 0.1916], ["Ni", "2e", 0.7411, 0.25, 0.4486], ["Al", "2e", 0.0905, 0.25, 0.6688], ["Al", "2e", 0.4846, 0.25, 0.648], ["Al", "2e", 0.6568, 0.25, 0.0768]], "relaxed_in": "r²SCAN", "starting_structure": "a calculated one from the Alexandria database"}, "ground_state": {"method": "r²SCAN", "program": "our DFT code", "energy_above_hull_meV_per_atom": 66, "magnetic_order": "none"}, "notes_on_the_results": {"notes": ["The remaining notes are on the crystal's structure and ground state.", "Another structure of this formula, one from Alexandria in space group Pnma, lies 22 meV per atom below the crystal."]}, "run_times": {"this_property": ["Our DFT code, r²SCAN single point with Bader charges (10 atoms, 560 k-points): 21 s on 16 vCPUs (Intel Xeon)."]}}